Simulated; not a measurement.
{"formula": "Hf2CoRhAs2", "space_group": "Pm", "property": "orbital make-up of the electronic states", "method": {"name": "r²SCAN, with Löwdin's projections of the states", "program": "our DFT code", "known_error": "In our tests on 61 crystals, our DFT code and VASP agreed within 0.05 eV on a centre and 1 point on a share nine times in ten, but another choice of orbitals often changes a share by 10 to 60% of itself, and typically moves a centre by 0.1 eV, or by 0.3 for an early metal's d and 0.7 for a metal's p."}, "notes": ["Our DFT code projects the states on free atoms' orbitals, made orthogonal by Löwdin's method, and our own script averages over energy, so counts and shares are approximate.", "A shell's centre is the mean energy of the middle 80% of its filled states, over all its element's atoms, and its marks are the means around their 10% and 90% points. Its count includes its share of the bonds, so a formally empty shell has one too.", "Energies are from the valence-band top, and states are counted down to −12 eV, or −17 for Hf 5d, As 4s and As 4p. A shell may have gaps between its marks, so its centre is a mean and needn't be a level. Weight in a distant band can pull a mark far out, and the centre too.", "The shares of the highest filled and the lowest empty state are means over any states that are degenerate with them. Those within 0.3 eV can differ, since a flatter band nearby can outweigh that state.", "The rest of the states lies in shells that aren't named, such as most elements' outer s, or in no orbital, as between the atoms. Most metals' empty p shells aren't projected on, so their neighbours' counts and shares take in part of that weight.", "These states are calculated without spin–orbit coupling, which would split Hf 5d.", "The remaining notes are on the crystal's structure and ground state.", "r²SCAN puts the magnetic metals Cr, Fe and Co too low in energy beside many of their compounds, so one that has been made can seem unstable, most of all where that element is among its competing phases."], "structure": {"cell": {"a": 7.255, "b": 4.17, "c": 13.868, "beta": 99.71}, "sites": [["Hf", "1a", 0, 0, 0], ["Hf", "1a", 0.2408, 0, 0.7483], ["Hf", "1a", 0.4885, 0, 0.4874], ["Hf", "1a", 0.7522, 0, 0.2482], ["Hf", "1b", 0.2362, 0.5, 0.246], ["Hf", "1b", 0.4806, 0.5, 0.9935], ["Hf", "1b", 0.7388, 0.5, 0.7443], ["Hf", "1b", 0.9896, 0.5, 0.4877], ["Co", "1a", 0.0569, 0, 0.1851], ["Co", "1a", 0.3006, 0, 0.9333], ["Co", "1a", 0.8046, 0, 0.4294], ["Co", "1b", 0.3015, 0.5, 0.428], ["Rh", "1a", 0.5504, 0, 0.6793], ["Rh", "1b", 0.0521, 0.5, 0.6806], ["Rh", "1b", 0.5553, 0.5, 0.1835], ["Rh", "1b", 0.8038, 0.5, 0.9344], ["As", "1a", 0.1182, 0, 0.3686], ["As", "1a", 0.3583, 0, 0.1186], ["As", "1a", 0.6056, 0, 0.8722], ["As", "1a", 0.8625, 0, 0.6102], ["As", "1b", 0.1228, 0.5, 0.8729], ["As", "1b", 0.3608, 0.5, 0.6095], ["As", "1b", 0.6179, 0.5, 0.3729], ["As", "1b", 0.8776, 0.5, 0.1249]], "relaxed_in": "r²SCAN", "starting_structure": "a calculated one from the Open Quantum Materials Database"}, "values": {"filled_shells": {"Hf 5d": {"electrons_per_atom": 3.0, "centre_eV": -2.65, "lower_mark_eV": -7.3, "upper_mark_eV": -0.6}, "Co 3d": {"electrons_per_atom": 8.0, "centre_eV": -1.59, "lower_mark_eV": -3.3, "upper_mark_eV": -0.8}, "Rh 4d": {"electrons_per_atom": 8.3, "centre_eV": -3.03, "lower_mark_eV": -4.9, "upper_mark_eV": -1.5}, "As 4s": {"electrons_per_atom": 1.5, "centre_eV": -11.8, "lower_mark_eV": -12.4, "upper_mark_eV": -8.6}, "As 4p": {"electrons_per_atom": 3.8, "centre_eV": -3.98, "lower_mark_eV": -5.8, "upper_mark_eV": -1.0}}, "shares_within_0.3_eV_of_the_valence_band_top_percent": {"Hf 5d": 60, "As 4p": 17, "Co 3d": 11, "Rh 4d": 7, "the rest": 5}, "shares_within_0.3_eV_of_the_conduction_band_bottom_percent": {"Hf 5d": 33, "Co 3d": 32, "As 4p": 10, "Rh 4d": 10, "As 4s": 6, "the rest": 9}, "shares_of_the_highest_filled_state_percent": {"Hf 5d": 70, "As 4p": 15, "Co 3d": 6, "Rh 4d": 5, "the rest": 5}, "shares_of_the_lowest_empty_state_percent": {"Co 3d": 43, "Hf 5d": 36, "Rh 4d": 10, "As 4p": 9, "the rest": 2}}, "ground_state": {"method": "r²SCAN", "program": "our DFT code", "energy_above_hull_meV_per_atom": 16, "magnetic_order": "none"}, "notes_on_the_results": {"notes": ["The remaining notes are on the crystal's structure and ground state.", "At its size, the gap in r²SCAN is typically 20 to 40% too narrow, by our tests, and can be under half the real one."]}, "run_times": {"this_property": ["Our DFT code, r²SCAN single point with density of states (24 atoms, 72 k-points, 416-point k-mesh for the density of states): 11 min on 16 vCPUs (Intel Xeon)."]}}